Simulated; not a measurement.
{"formula": "Li2CuF6", "space_group": "Pnnm", "property": "orbital make-up of the electronic states", "method": {"name": "r²SCAN, with Löwdin's projections of the states", "program": "our DFT code", "known_error": "In our tests on 61 crystals, our DFT code and VASP agreed within 0.05 eV on a centre and 1 point on a share nine times in ten, but another choice of orbitals often changes a share by 10 to 60% of itself, and typically moves a centre by 0.1 eV, or by 0.3 for an early metal's d and 0.7 for a metal's p."}, "notes": ["Our DFT code projects the states on free atoms' orbitals, made orthogonal by Löwdin's method, and our own script averages over energy, so counts and shares are approximate.", "A shell's centre is the mean energy of the middle 80% of its filled states, over all its element's atoms, and its marks are the means around their 10% and 90% points. Its count includes its share of the bonds, so a formally empty shell has one too.", "What a shell has below the lowest energy that is counted, as in the 2s bands of N, O and F, is left out, so its count can be short.", "Energies are from the valence-band top, and states are counted down to −12 eV. A shell may have gaps between its marks, so its centre is a mean and needn't be a level. Weight in a distant band can pull a mark far out, and the centre too.", "The shares of the highest filled and the lowest empty state are means over any states that are degenerate with them. Those within 0.3 eV can differ, since a flatter band nearby can outweigh that state.", "The rest of the states lies in shells that aren't named, such as most elements' outer s, or in no orbital, as between the atoms. Most metals' empty p shells aren't projected on, so their neighbours' counts and shares take in part of that weight.", "The remaining notes are on the crystal's structure and ground state.", "r²SCAN can choose the wrong magnetic order, or give one to a crystal that really has none."], "caution": "The crystal's structure or ground state is in some doubt; see the notes after the results.", "structure": {"cell": {"a": 4.703, "b": 4.889, "c": 8.344}, "sites": [["Li", "4e", 0, 0, 0.2073], ["Cu", "2c", 0, 0.5, 0], ["F", "4g", 0.2117, 0.2059, 0], ["F", "8h", 0.2166, 0.6671, 0.1582]], "relaxed_in": "r²SCAN", "starting_structure": "a calculated one from the Alexandria database"}, "values": {"filled_shells": {"Cu 3d": {"electrons_per_atom": 8.6, "centre_eV": -4.21, "lower_mark_eV": -5.7, "upper_mark_eV": -1.2}, "F 2p": {"electrons_per_atom": 5.6, "centre_eV": -2.06, "lower_mark_eV": -4.5, "upper_mark_eV": -0.8}}, "shares_within_0.3_eV_of_the_valence_band_top_percent": {"F 2p": 71, "Cu 3d": 28, "the rest": 2}, "shares_within_0.3_eV_of_the_conduction_band_bottom_percent": {"F 2p": 64, "Cu 3d": 34, "the rest": 2}, "shares_of_the_highest_filled_state_percent": {"F 2p": 72, "Cu 3d": 27, "the rest": 2}, "shares_of_the_lowest_empty_state_percent": {"F 2p": 63, "Cu 3d": 35, "the rest": 2}}, "ground_state": {"method": "r²SCAN", "program": "our DFT code", "energy_above_hull_meV_per_atom": 24, "magnetic_order": "antiferromagnetic", "kind_of_order_is_decided_in_this_method": false}, "notes_on_the_results": {"notes": ["The remaining notes are on the crystal's structure and ground state.", "The crystal's relaxation began in space group P2_1/c with 18 atoms in the primitive cell, and ended within 0.03 Å of the higher symmetry of space group Pnnm.", "The magnetic order is undecided, since the lowest states are too close to rank with confidence.", "Without a U, the gap in r²SCAN of a compound with moments on an open d shell can be several times too narrow."]}, "run_times": {"this_property": ["Our DFT code, r²SCAN single point with density of states (36 atoms, 100 k-points, 448-point k-mesh for the density of states, spin-polarised): 3.3 min on 16 vCPUs (Intel Xeon)."]}}